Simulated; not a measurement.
{"formula": "SrVF5", "space_group": "C2/c", "property": "infrared spectrum", "method": {"name": "r²SCAN+U (U = 1 eV on V), from the harmonic vibrations at Γ and the Born charges, with those charges from Berry phases, and with the electronic permittivity in HSE06", "program": "dft", "known_error": "In our tests of r²SCAN on 200 measured infrared and Raman lines of 41 crystals, half of the frequencies were within 1.6% and nine in ten within 7%, soft ones worst, but no intensity was compared with a measurement; none of those tests was on a magnet."}, "notes": ["In our tests HSE06's electronic permittivity was 5% below the measured one in MnO, and 7 to 25% below PBEsol+U's in four oxides.", "By symmetry, the optical modes are 8Ag + 10Bg, seen in Raman spectra alone; and 10Au + 11Bu, seen in infrared spectra alone.", "Only a few kinds of bond are examined in naming a mode's motion, so it may also stretch others.", "The lines are at their harmonic, transverse frequencies. Stability away from Γ wasn't calculated. Intensities are areas, averaged over directions and for a mole of the formula as it's written. A relative one has the largest as 100, and is null where symmetry forbids the line. Brackets give the direction of the field that is absorbed. Only the main shares of the kinetic energy are given.", "The remaining notes are on the crystal's structure and ground state.", "In our tests on five chlorides and bromides, the gap in r²SCAN with a U was up to 1.5 eV too narrow. We have tested no fluoride, whose gap may be several eV too narrow.", "r²SCAN+U can choose the wrong magnetic order, or give one to a crystal that really has none."], "structure": {"cell": {"a": 9.391, "b": 6.699, "c": 7.906, "beta": 115.07}, "sites": [["Sr", "4e", 0, 0.4508, 0.25], ["V", "4a", 0, 0, 0], ["F", "4e", 0, 0.0709, 0.25], ["F", "8f", 0.0108, 0.2859, 0.9711], ["F", "8f", 0.2212, 0.0173, 0.6133]], "relaxed_in": "r²SCAN+U (U = 1 eV on V)", "starting_structure": "a calculated one from the Alexandria database"}, "values": {"infrared_active_lines": 21, "strongest_line_cm-1": 546, "its_intensity_km_per_mol": 758, "total_intensity_km_per_mol": 2235, "highest_polar_longitudinal_frequency_cm-1": 685, "lines": [{"frequency_cm-1": 37, "symmetry": "Bg", "relative_intensity": null, "raman_active": true, "kinetic_energy": "F 100%"}, {"frequency_cm-1": 46, "symmetry": "Bg", "relative_intensity": null, "raman_active": true, "kinetic_energy": "F 99%"}, {"frequency_cm-1": 54, "symmetry": "Ag", "relative_intensity": null, "raman_active": true, "kinetic_energy": "F 100%"}, {"frequency_cm-1": 104, "symmetry": "Bu (⊥ b)", "relative_intensity": 2, "raman_active": false, "kinetic_energy": "F 77%"}, {"frequency_cm-1": 115, "symmetry": "Au (∥ b)", "relative_intensity": 9, "raman_active": false, "kinetic_energy": "F 80%, Sr 15%"}, {"frequency_cm-1": 117, "symmetry": "Bu (⊥ b)", "relative_intensity": 4, "raman_active": false, "kinetic_energy": "F 55%, Sr 35%"}, {"frequency_cm-1": 124, "symmetry": "Ag", "relative_intensity": null, "raman_active": true, "kinetic_energy": "Sr 86%"}, {"frequency_cm-1": 136, "symmetry": "Ag", "relative_intensity": null, "raman_active": true, "kinetic_energy": "F 92%"}, {"frequency_cm-1": 148, "symmetry": "Bg", "relative_intensity": null, "raman_active": true, "kinetic_energy": "Sr 98%"}, {"frequency_cm-1": 149, "symmetry": "Au (∥ b)", "relative_intensity": 8, "raman_active": false, "kinetic_energy": "F 80%"}, {"frequency_cm-1": 164, "symmetry": "Au (∥ b)", "relative_intensity": 0, "raman_active": false, "kinetic_energy": "F 84%, V 15%"}, {"frequency_cm-1": 177, "symmetry": "Bu (⊥ b)", "relative_intensity": 17, "raman_active": false, "kinetic_energy": "F 63%, Sr 36%"}, {"frequency_cm-1": 181, "symmetry": "Bg", "relative_intensity": null, "raman_active": true, "kinetic_energy": "Sr 90%"}, {"frequency_cm-1": 186, "symmetry": "Bu (⊥ b)", "relative_intensity": 1, "raman_active": false, "kinetic_energy": "F 79%, Sr 15%"}, {"frequency_cm-1": 201, "symmetry": "Ag", "relative_intensity": null, "raman_active": true, "kinetic_energy": "F 99%"}, {"frequency_cm-1": 215, "symmetry": "Bu (⊥ b)", "relative_intensity": 0, "raman_active": false, "kinetic_energy": "F 60%, V 31%"}, {"frequency_cm-1": 222, "symmetry": "Au (∥ b)", "relative_intensity": 5, "raman_active": false, "kinetic_energy": "F 52%, Sr 31%, V 16%"}, {"frequency_cm-1": 231, "symmetry": "Bg", "relative_intensity": null, "raman_active": true, "kinetic_energy": "F 96%"}, {"frequency_cm-1": 232, "symmetry": "Bu (⊥ b)", "relative_intensity": 2, "raman_active": false, "kinetic_energy": "F 68%, V 26%"}, {"frequency_cm-1": 240, "symmetry": "Ag", "relative_intensity": null, "raman_active": true, "kinetic_energy": "F 100%"}, {"frequency_cm-1": 245, "symmetry": "Bg", "relative_intensity": null, "raman_active": true, "kinetic_energy": "F 95%"}, {"frequency_cm-1": 256, "symmetry": "Au (∥ b)", "relative_intensity": 0, "raman_active": false, "kinetic_energy": "F 65%, V 35%"}, {"frequency_cm-1": 258, "symmetry": "Bg", "relative_intensity": null, "raman_active": true, "kinetic_energy": "F 100%"}, {"frequency_cm-1": 259, "symmetry": "Au (∥ b)", "relative_intensity": 0, "raman_active": false, "kinetic_energy": "F 80%, V 20%"}, {"frequency_cm-1": 291, "symmetry": "Bu (⊥ b)", "relative_intensity": 0, "raman_active": false, "kinetic_energy": "F 58%, V 32%"}, {"frequency_cm-1": 294, "symmetry": "Ag", "relative_intensity": null, "raman_active": true, "kinetic_energy": "F 96%"}, {"frequency_cm-1": 297, "symmetry": "Au (∥ b)", "relative_intensity": 0, "raman_active": false, "kinetic_energy": "F 69%, V 30%"}, {"frequency_cm-1": 305, "symmetry": "Bu (⊥ b)", "relative_intensity": 24, "raman_active": false, "kinetic_energy": "F 65%, V 31%"}, {"frequency_cm-1": 410, "symmetry": "Au (∥ b)", "relative_intensity": 3, "raman_active": false, "kinetic_energy": "V 70%, F 29%"}, {"frequency_cm-1": 439, "symmetry": "Bg", "relative_intensity": null, "raman_active": true, "kinetic_energy": "F 100%", "motion": "stretches V–F"}, {"frequency_cm-1": 449, "symmetry": "Ag", "relative_intensity": null, "raman_active": true, "kinetic_energy": "F 100%", "motion": "stretches V–F"}, {"frequency_cm-1": 455, "symmetry": "Bu (⊥ b)", "relative_intensity": 45, "raman_active": false, "kinetic_energy": "F 76%, V 24%", "motion": "stretches V–F"}, {"frequency_cm-1": 469, "symmetry": "Bg", "relative_intensity": null, "raman_active": true, "kinetic_energy": "F 100%", "motion": "stretches V–F"}, {"frequency_cm-1": 477, "symmetry": "Bu (⊥ b)", "relative_intensity": 0, "raman_active": false, "kinetic_energy": "F 60%, V 40%", "motion": "stretches V–F"}, {"frequency_cm-1": 479, "symmetry": "Au (∥ b)", "relative_intensity": 70, "raman_active": false, "kinetic_energy": "F 57%, V 43%", "motion": "stretches V–F"}, {"frequency_cm-1": 546, "symmetry": "Bu (⊥ b)", "relative_intensity": 100, "raman_active": false, "kinetic_energy": "F 59%, V 41%", "motion": "stretches V–F"}, {"frequency_cm-1": 574, "symmetry": "Ag", "relative_intensity": null, "raman_active": true, "kinetic_energy": "F 100%", "motion": "stretches V–F"}, {"frequency_cm-1": 579, "symmetry": "Au (∥ b)", "relative_intensity": 2, "raman_active": false, "kinetic_energy": "F 63%, V 37%", "motion": "stretches V–F"}, {"frequency_cm-1": 580, "symmetry": "Bg", "relative_intensity": null, "raman_active": true, "kinetic_energy": "F 99%", "motion": "stretches V–F"}]}, "ground_state": {"method": "r²SCAN+U", "program": "dft", "energy_above_hull_meV_per_atom": 21, "magnetic_order": "antiferromagnetic"}, "notes_on_the_results": {"notes": ["The Born charges, as means over directions and each element's atoms, are 2.54 for Sr, 3.31 for V and −1.17 for F. A line's dipole needn't follow from the mean Born charges, since their principal values run from −2.26 to −0.49 for F.", "The remaining notes are on the crystal's structure and ground state.", "The crystal lies 21 meV per atom above another structure of this formula, a measured one (COD 1534687) in space group P2_1/c."]}, "run_times": {"this_property": ["r²SCAN+U finite-difference Γ-point phonons with their ground state (14 atoms, 75 k-points, spin-polarised): 9.3 min on 16 vCPUs (Intel Xeon).", "r²SCAN+U single point with Berry-phase polarisation, 22 runs (14 atoms, 100 k-points, spin-polarised): 20 to 46 s each on 16 vCPUs (Intel Xeon), summing to 12 min.", "HSE06 single point (14 atoms, 18 k-points, spin-polarised): 2.5 min on 16 vCPUs (Intel Xeon).", "HSE06 DFPT permittivity and Born charges with their ground state (14 atoms, 18 k-points, further k-points of its own for the field's response, spin-polarised): 11 min on 16 vCPUs (Intel Xeon).", "Together these used 9.2 vCPU-hours."]}}